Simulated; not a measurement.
{"formula": "Ag3AsS4", "space_group": "I-42m", "property": "point defect", "of": {"defect": "S vacancy"}, "method": {"name": "HSE06 supercell at one k-point, with the atoms held where r²SCAN left them after a search in PBEsol, and corrected for its size", "program": "VASP 6.6.1, with our DFT code for the band gap and the permittivities, and pydefect 0.10.1 for the correction", "known_error": "Seven anion vacancies' levels were 0.5 eV from measured ones on average."}, "notes": ["VASP then ran HSE06 on one of the defect's structures and on the perfect cell, with the atoms held. Those are the states that were stable in r²SCAN or might become so, and the hybrid hasn't tested any other charge. The valence-band top is the perfect cell's highest level, moved by r²SCAN's step from its k-point to the true top, and the gap of 1.5 eV is HSE06's by our DFT code.", "The remaining notes are on the crystal's structure and ground state.", "r²SCAN puts Cu's and Ag's filled d levels too high, so such a compound's gap is typically 0.6 to 1.1 eV too narrow, and can close."], "caution": "Some of these results are doubtful; see the notes after them.", "values": {"host_band_gap_eV": 1.51, "stable_charges": [0], "further_charges_may_be_stable": true, "transition_levels": []}, "structure": {"cell": {"a": 5.726, "c": 11.098}, "sites": [["Ag", "2a", 0, 0, 0], ["Ag", "4d", 0, 0.5, 0.25], ["As", "2b", 0, 0, 0.5], ["S", "8i", 0.222, 0.222, 0.3851]], "relaxed_in": "r²SCAN", "starting_structure": "a calculated one from the Open Quantum Materials Database"}, "ground_state": {"method": "r²SCAN", "program": "our DFT code", "energy_above_hull_meV_per_atom": 10, "magnetic_order": "none"}, "notes_on_the_results": {"notes": ["Charges from +2 to 0 were calculated, in a supercell of 48 atoms whose images lie 10.6 Å apart. There, at one mean-value k-point, away from Γ, VASP relaxed six defect structures with PBEsol, and then, with r²SCAN, the best at each charge that the defect held. A relaxation stops, often at its first step in the second functional, once it is predicted to gain under 4 meV more in the first or 8 meV in the second, and that gain is counted. One that runs out of steps may have up to 50 meV left. The size correction (after Kumagai and Oba) uses a static permittivity taken as 10.0 to 11.0 by axis. In our DFT code's perturbation theory with r²SCAN a polar vibration is too near zero in frequency to fix the permittivity, and that vibration is taken as real and very soft.", "The defect is neutral at every Fermi level, with no level found in the gap. No positive state was found to be stable in the gap. No negative state was found to be stable in the gap.", "Counting from the valence-band top, the study from r²SCAN's energies, in the same gap, has no level in the gap.", "At a charge of 0, its nearest As (at first 2.20 Å away) moves about 0.25 Å inwards, and its 3 nearest Ag (at first 2.53 to 2.59 Å away) move about 0.75 Å outwards.", "No run was made at a negative charge, since the search stops where PBEsol shows no level of the defect's own for more electrons, so such a state isn't ruled out.", "The remaining notes are on the crystal's structure and ground state.", "The crystal lies 10 meV per atom above another structure of this formula, a measured one (COD 1509825) in space group Pmn2_1."]}, "run_times": {"this_property": ["Our DFT code, r²SCAN single point (8 atoms, 75 k-points): 7 s on 4 vCPUs (AMD EPYC).", "Our DFT code, HSE06 single point with band energies (8 atoms, 75 k-points, bands at 3 k-points): 53 s on 16 vCPUs (AMD EPYC).", "Our DFT code, r²SCAN single point with band energies (8 atoms, 5×5×5 k-mesh, bands at 4 k-points): 8 s on 4 vCPUs (AMD EPYC).", "Our DFT code, r²SCAN DFPT Γ-point phonons, permittivity and Born charges with their ground state (8 atoms, 200 k-points, further k-points of its own for the field's response): 64 s on 16 vCPUs (AMD EPYC).", "Our DFT code, r²SCAN DFPT Γ-point phonons with their ground state (8 atoms, 864 k-points): 2.6 min on 16 vCPUs (Intel Xeon).", "pydefect, finite-size charge corrections, 3 runs: 2 s each on 4 vCPUs (AMD EPYC), summing to 6 s.", "Its runs, timed or not, include those on the perfect crystal, and the semilocal search for the defect's structures."]}}